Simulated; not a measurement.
{"formula": "CoC4O4·4H2O", "space_group": "C2/c", "property": "electric field gradients and quadrupole couplings", "method": {"name": "r²SCAN+U+rVV10 (U = 2.3 eV on Co)", "program": "dft", "known_error": "In our tests on 74 crystals, none a known magnet or with a U, 83 quadrupole couplings lay typically 10% from the measured ones, but small ones can be far off, and in four salts with nearly degenerate d orbitals Fe's Mössbauer splittings were mostly 1.6 to 3 times too large."}, "notes": ["The gradients are for atoms at rest. Vzz is the tensor's principal value of largest size. A coupling is the size of eQVzz/h, for the isotope's tabulated quadrupole moment Q (Stone, IAEA, INDC(NDS)-0833, 2021). A site's number counts its element's sites in the structure's order.", "The gradients are those of the magnetic state, whose order, uneven filling of the orbitals or slight distortion can give a site a gradient or an asymmetry that the structure's symmetry forbids. Where it makes a site's atoms differ, the largest is given. An NQR line leaves out the hyperfine field of that order, which would split it.", "Our tests had no ²H. Where water or a CH₃, NH₃ or NH₄ group turns, a measured coupling is an average, and can be far smaller.", "The remaining notes are on the crystal's structure and ground state.", "In our tests on oxides, the gap in r²SCAN with a U missed measured ones by 0.5 eV on average, and was about as often too wide as too narrow.", "r²SCAN+U+rVV10 can choose the wrong magnetic order, or give one to a crystal that really has none."], "caution": "Some of these results are doubtful; see the notes after them.", "structure": {"cell": {"a": 8.705, "b": 13.461, "c": 6.577, "beta": 99.26}, "sites": [["Co", "4c", 0.25, 0.25, 0], ["H", "8f", 0.1012, 0.2498, 0.6089], ["H", "8f", 0.1374, 0.125, 0.2468], ["H", "8f", 0.1497, 0.0653, 0.0495], ["H", "8f", 0.2027, 0.1517, 0.6238], ["C", "8f", 0.0252, 0.425, 0.9968], ["C", "8f", 0.1168, 0.483, 0.5028], ["O", "8f", 0.0501, 0.3336, 0.9931], ["O", "8f", 0.1205, 0.1312, 0.0979], ["O", "8f", 0.1858, 0.2139, 0.6938], ["O", "8f", 0.2568, 0.4607, 0.5048]], "relaxed_in": "r²SCAN+U+rVV10 (U = 2.3 eV on Co)", "starting_structure": "a measured one from the Crystallography Open Database"}, "values": {"sites": {"Co": {"Vzz_1e21_V_per_m2": 10.5, "asymmetry": 0.6, "Vzz_axis": "at 56° to its shortest bond (to O)", "isotope": "59Co", "quadrupole_coupling_size_MHz": 107, "highest_NQR_line_MHz": 22.1}, "H1": {"Vzz_1e21_V_per_m2": 3.47, "asymmetry": 0.14, "isotope": "2H", "quadrupole_coupling_size_MHz": 0.24, "highest_NQR_line_MHz": 0.188}, "H2": {"Vzz_1e21_V_per_m2": 4.0, "asymmetry": 0.09, "isotope": "2H", "quadrupole_coupling_size_MHz": 0.276, "highest_NQR_line_MHz": 0.213}, "H3": {"Vzz_1e21_V_per_m2": 3.05, "asymmetry": 0.12, "isotope": "2H", "quadrupole_coupling_size_MHz": 0.211, "highest_NQR_line_MHz": 0.164}, "H4": {"Vzz_1e21_V_per_m2": 3.5, "asymmetry": 0.14, "isotope": "2H", "quadrupole_coupling_size_MHz": 0.242, "highest_NQR_line_MHz": 0.19}, "C1": {"Vzz_1e21_V_per_m2": 3.29, "asymmetry": 0.59}, "C2": {"Vzz_1e21_V_per_m2": 3.41, "asymmetry": 0.48}, "O1": {"Vzz_1e21_V_per_m2": -11.2, "asymmetry": 0.87, "isotope": "17O", "quadrupole_coupling_size_MHz": 6.91, "highest_NQR_line_MHz": 1.87}, "O2": {"Vzz_1e21_V_per_m2": -12.8, "asymmetry": 0.82, "isotope": "17O", "quadrupole_coupling_size_MHz": 7.91, "highest_NQR_line_MHz": 2.16}, "O3": {"Vzz_1e21_V_per_m2": -14.7, "asymmetry": 0.62, "isotope": "17O", "quadrupole_coupling_size_MHz": 9.11, "highest_NQR_line_MHz": 2.57}, "O4": {"Vzz_1e21_V_per_m2": -11.9, "asymmetry": 0.68, "isotope": "17O", "quadrupole_coupling_size_MHz": 7.34, "highest_NQR_line_MHz": 2.05}}}, "ground_state": {"method": "r²SCAN+U+rVV10", "program": "dft", "energy_above_hull_meV_per_atom": 148, "magnetic_order": "antiferromagnetic", "kind_of_order_is_decided_in_this_method": false}, "notes_on_the_results": {"notes": ["By Löwdin's projections, Co's d orbitals hold 7.20 electrons, and dxy + dx²−y² − (dxz + dyz)/2 − dz² is +0.39, with z along the axis of Vzz. These counts move charge from anions to cations, so they compare only between sites with like neighbours, and to about 0.03 electron. A positive imbalance makes Vzz more positive, but uneven p orbitals, which aren't counted, often outweigh it.", "Where the asymmetry is near 1, Vzz's sign and axis say little.", "The remaining notes are on the crystal's structure and ground state.", "The magnetic order is undecided, since the lowest states are too close to rank with confidence.", "The gap depends on the order: in r²SCAN+U+rVV10 and on the same k-points, another state, with a net moment of 3.0 μB per formula unit, has a gap that is 0.09 eV narrower.", "The electrons with a U may settle in several states, and this is the lowest that a search found in this cell."]}, "run_times": {"this_property": ["r²SCAN+U+rVV10 single point with electric field gradients (42 atoms, 120 k-points, spin-polarised): 65 s on 16 vCPUs (AMD EPYC).", "r²SCAN+U+rVV10 single point (42 atoms, 120 k-points, spin-polarised): 2.0 min on 16 vCPUs (AMD EPYC).", "Together these used 50 vCPU-minutes."]}}